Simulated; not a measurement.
{"formula": "LaLuNi2Al4", "space_group": "Amm2", "property": "orbital make-up of the electronic states", "method": {"name": "r²SCAN, with Löwdin's projections of the states", "program": "our DFT code", "known_error": "In our tests on 61 crystals, our DFT code and VASP agreed within 0.05 eV on a centre and 1 point on a share nine times in ten, but another choice of orbitals often changes a share by 10 to 60% of itself, and typically moves a centre by 0.1 eV, or by 0.3 for an early metal's d and 0.7 for a metal's p."}, "notes": ["Our DFT code projects the states on free atoms' orbitals, made orthogonal by Löwdin's method, and our own script averages over energy, so counts and shares are approximate.", "A shell's centre is the mean energy of the middle 80% of its filled states, over all its element's atoms, and its marks are the means around their 10% and 90% points. Its count includes its share of the bonds, so a formally empty shell has one too.", "Energies are from the Fermi level, and states are counted down to −12 eV, or −17 for La 5d, Lu 5d and Al 3p. A shell may have gaps between its marks, so its centre is a mean and needn't be a level. Weight in a distant band can pull a mark far out, and the centre too.", "Densities of states are of both spins, and are converged to about 5%, except beside narrow peaks and in dips. Those at the Fermi level are averaged over about 0.1 eV, so beside a steep edge they take in its tail.", "The rest of the states lies in shells that aren't named, such as most elements' outer s, or in no orbital, as between the atoms. Most metals' empty p shells aren't projected on, so their neighbours' counts and shares take in part of that weight.", "The d shells of La and Lu are wide enough to take in part of the neighbours' states, so their weight in the filled states and at the Fermi level can be too high.", "The f shell of La is empty in the free atom, so its count is mixed in from other states, and its weight in the filled states and at the Fermi level depends much on the projection.", "r²SCAN puts Lu's filled 4f levels too high, so their centre is too shallow.", "These states are calculated without spin–orbit coupling, which would split Lu 4f."], "structure": {"cell": {"a": 6.943, "b": 4.04, "c": 10.483}, "sites": [["La", "2a", 0, 0, 0], ["Lu", "2b", 0.5, 0, 0.1115], ["Ni", "2a", 0, 0, 0.276], ["Ni", "2b", 0.5, 0, 0.8408], ["Al", "4c", 0.2008, 0, 0.7203], ["Al", "4c", 0.3122, 0, 0.3872]], "relaxed_in": "r²SCAN", "starting_structure": "a calculated one from the Open Quantum Materials Database"}, "values": {"filled_shells": {"La 5d": {"electrons_per_atom": 2.4, "centre_eV": -2.23, "lower_mark_eV": -5.8, "upper_mark_eV": -0.2}, "La 4f": {"electrons_per_atom": 0.2, "centre_eV": -1.66, "lower_mark_eV": -3.9, "upper_mark_eV": -0.3}, "Lu 5d": {"electrons_per_atom": 2.1, "centre_eV": -2.31, "lower_mark_eV": -6.1, "upper_mark_eV": -0.3}, "Lu 4f": {"electrons_per_atom": 14.0, "centre_eV": -5.12, "lower_mark_eV": -5.2, "upper_mark_eV": -5.1}, "Ni 3d": {"electrons_per_atom": 8.9, "centre_eV": -2.18, "lower_mark_eV": -3.2, "upper_mark_eV": -1.2}, "Al 3p": {"electrons_per_atom": 2.3, "centre_eV": -2.92, "lower_mark_eV": -6.8, "upper_mark_eV": -0.5}}, "states_at_the_fermi_level_per_eV_per_atom": 0.48, "mean_states_per_eV_per_atom_in_ranges_from_the_fermi_level": {"−1.5 to 0 eV": 0.69, "−0.3 to 0 eV": 0.65, "0 to 0.3 eV": 0.37, "0 to 1.5 eV": 0.48}, "shares_at_the_fermi_level_percent": {"Al 3p": 35, "La 5d": 23, "Lu 5d": 16, "Ni 3d": 14, "La 4f": 2, "the rest": 11}, "states_at_the_fermi_level_per_eV_per_atom_of_its_element": {"La 5d": 0.88, "La 4f": 0.059, "Lu 5d": 0.61, "Lu 4f": 0.001, "Ni 3d": 0.27, "Al 3p": 0.34}}, "ground_state": {"method": "r²SCAN", "program": "our DFT code", "energy_above_hull_meV_per_atom": 45, "magnetic_order": "none"}, "notes_on_the_results": {"notes": ["Within 1.5 eV of the Fermi level the density of states, per eV and atom and averaged over about 0.1 eV, is highest (1.06) at −1.45 eV. Within 1.5 eV of the Fermi level it is lowest (0.25) at +0.50 eV."]}, "run_times": {"this_property": ["Our DFT code, r²SCAN single point with density of states (8 atoms, 500 k-points, 2,890-point k-mesh for the density of states): 63 s on 16 vCPUs (Intel Xeon)."]}}